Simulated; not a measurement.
{"material": "Pnma TiB(101) on Pmmn Cu₃Sn(021)", "family": "joints between two conductors", "design": {"substrate": "Cu3Sn", "film": "TiB", "fit": 1}, "method": "One abrupt interface between two stoichiometric slabs in vacuum, at 0 K, with the film strained to the substrate. Indices are on the axes of each space group's standard setting. Each crystal was relaxed beforehand in r²SCAN+rVV10 in VASP. The learned potential PET-MAD ranked its faces and endings, and with D3 chose the arrangement, and but for magnetic metals and some other magnets set the film's thinning and inner displacements and each slab's far face, which DFT holds as they are. r²SCAN+rVV10 in our DFT code (PAW, 480 eV, dipole correction) relaxed up to 6 Å on each side of the interface, and the same atoms of each slab alone, for up to three pairs of endings. The values are those of the pair with the highest work of separation less the cost of its two cuts, which is the potential's less what the bare slabs gain in DFT.", "check_against_measurements": {"summary": "The works were compared with published values for 30 pairs. The 6 pairs of solid elements, whose values rest on estimated surface energies, were 0.27 J/m² off (root mean square), but the 24 of a metal on a carbide, nitride or boride, mostly measured as liquid drops and then raised by 28% (the median by which the solid metals' calculated surface energies exceed their liquids' measured surface tensions), were 1.3 J/m² too high on average, and their differences hardly beat predicting none (1.15 against 1.26 J/m²). The work functions of 41 faces, nearly all of elements, were 0.31 eV off, and 0.11 eV too low on average. Works between other compounds, and the distance, are unchecked. About a fifth of the library was added after this comparison: most of its magnets, ordered alloys and semimetals, every crystal of over 24 atoms, and those with Pr, Nd or a noble gas.", "properties": {"work of separation": {"bar": "missed, with an error in a change of 1.18 J/m², against a bar of 0.45 and 1.44 for predicting no change", "least_change_taken_as_resolved": "1.45 J/m²"}, "contact potential": {"bar": "missed, with an error in a change of 0.41 eV, against a bar of 0.30 and 0.82 for predicting no change", "least_change_taken_as_resolved": "0.45 eV"}}}, "warnings": ["Nothing tests how far the two crystals would react in time, or whether this interface could be grown. Other faces, endings or oxygen contents can give very different values."], "caution": "Some of these results are doubtful; see the notes after them.", "substrate": {"formula": "Cu3Sn", "space_group": "Pmmn", "lattice_lengths_A": [4.282, 5.459, 4.757], "face": "(021)", "cells_in_the_ending": 1, "outer_planes_before_relaxing": "Cu₃Sn, Cu₃Sn at 0.9 Å, Cu₃Sn at 2.4 Å", "on_the_relaxed_bare_face": "each element's outermost atom lies at a depth of 0.0 Å for Sn and 0.2 Å for Cu", "bare_work_function_eV": 4.53}, "film": {"formula": "TiB", "space_group": "Pnma", "lattice_lengths_A": [6.101, 3.047, 4.554], "face": "(101)", "cells_in_the_ending": 1, "outer_planes_before_relaxing": "Ti, Ti at 0.4 Å, TiB at 1.4 Å, B at 1.8 Å", "on_the_relaxed_bare_face": "each element's outermost atom lies at a depth of 0.0 Å for Ti and 1.5 Å for B", "note": "The lattice lengths are the unstrained crystal's, and the bare levels the strained film's.", "bare_work_function_eV": 3.94}, "fit": "4 cells of TiB(101) on 2 of Cu₃Sn(021), with [11-1] along [100], in 93.9 Å² and 208 atoms; the film is strained by +5.0% and −3.5% in the plane and −0.1% along its normal", "values": {"work_of_separation_J_per_m2": 3.37, "shortest_distance_across_A": 2.16, "contact_potential_eV": -0.6}, "standard_errors": {}, "definitions": {"work_of_separation_J_per_m2": "The energy to part the interface into two relaxed slabs, with the film still strained.", "shortest_distance_across_A": "The shortest distance between an atom of the substrate and one of the film.", "contact_potential_eV": "The film's work function less the substrate's, on the bare faces that join."}, "search": ["the learned potential PET-MAD, with D3's dispersion, relaxed 48 placings of 3 pairs of endings, and has a work of separation of 3.85 J/m² for this one", "Cu₃Sn ends, before relaxing and in one cell of its face, in Cu₃Sn, Cu₃Sn at 0.9 Å, Cu₃Sn at 2.4 Å", "TiB ends, before relaxing and in one cell of its face, in Ti, Ti at 0.4 Å, TiB at 1.4 Å, B at 1.8 Å"], "other_endings": ["in the same DFT with TiB ending in Ti, TiB at 1.0 Å, B at 1.4 Å, B₂ at 2.0 Å, which ranks 0.14 J/m² behind: contact potential −1.26 eV and work of separation 3.43 J/m², with a bare work function of 3.27 eV for TiB and B–Cu nearest across (its joined cell's furthest atom, of Cu, moved 2.38 Å; less sure, for a rearranged joined cell and the start of a reaction or of mixing)", "in the same DFT with TiB ending in TiB, B at 0.5 Å, B₂ at 1.1 Å, Ti at 1.5 Å, which ranks 0.65 J/m² behind: contact potential −0.35 eV and work of separation 2.74 J/m², with a bare work function of 4.18 eV for TiB and B–Cu nearest across (its joined cell's furthest atom, of Cu, moved 1.88 Å; less sure, for a rearranged joined cell and a slab that may have changed form)"], "bonding": "shortest distance across 2.16 Å (B–Cu, the film's atom first); contacts within 1.17 times their covalent radii and 0.7 Å of both atoms' shortest: B–Cu 3.2 per nm² at 2.16–2.31 Å, Ti–Cu 35.1 per nm² at 2.49–3.27 Å, B–Sn 1.1 per nm² at 2.54 Å, Ti–Sn 13.8 per nm² at 2.71–3.25 Å", "structure": {"cell_A": [[-8.564, 0.0, 0.0], [-4.282, -10.968, 0.0], [0.0, 0.0, 38.4]], "symbols": "Cu Cu Sn Cu Cu Sn Cu Cu Cu Cu Sn Cu Cu Sn Cu Cu Cu Cu Sn Cu Cu Sn Cu Cu Cu Cu Sn Cu Cu Sn Cu Cu Cu Cu Sn Cu Cu Sn Cu Cu Cu Cu Sn Cu Cu Sn Cu Cu Cu Cu Sn Cu Cu Sn Cu Cu Cu Cu Sn Cu Cu Sn Cu Cu Cu Cu Sn Cu Cu Sn Cu Cu Cu Cu Sn Cu Cu Sn Cu Cu Ti B B B B Ti Ti Ti Ti B B B B Ti Ti Ti Ti B B B B Ti Ti Ti Ti B B B B Ti Ti Ti Ti B B B B Ti Ti Ti Ti B B B B Ti Ti Ti Ti B B B B Ti Ti Ti Ti B B B B Ti Ti Ti Ti B B B B Ti Ti Ti Ti B B B B Ti Ti Ti Ti B B B B Ti Ti Ti Ti B B B B Ti Ti Ti Ti B B B B Ti Ti Ti Ti B B B B Ti Ti Ti Ti B B B B Ti Ti Ti Ti B B B B Ti Ti Ti", "substrate_atoms": 80, "positions_from_the_learned_potential_A": [[-8.57, -0.5, 6.85], [-8.57, -3.42, 6.93], [-8.57, -6.15, 6.59], [-8.57, -8.83, 6.93], [-6.43, -10.15, 7.43], [-6.43, -1.97, 7.15], [-6.43, -4.7, 7.45], [-6.43, -7.59, 7.48], [-8.57, -4.7, 9.02], [-8.57, -7.47, 9.1], [-8.57, -10.24, 9.13], [-8.57, -2.03, 9.08], [-6.42, -3.31, 9.69], [-6.42, -6.08, 9.77], [-6.43, -8.78, 9.81], [-6.42, -0.8, 9.81], [-8.56, -8.73, 11.34], [-8.56, -0.7, 11.38], [-8.56, -3.42, 11.38], [-8.56, -6.17, 11.4], [-6.42, -7.46, 12.04], [-6.43, -10.26, 12.15], [-6.41, -2.04, 12.21], [-6.42, -4.87, 12.27], [-8.53, -1.93, 13.74], [-8.48, -4.78, 13.68], [-8.48, -7.5, 13.67], [-8.59, -10.35, 13.76], [-6.48, -0.68, 14.48], [-6.36, -3.37, 14.73], [-6.45, -6.13, 14.62], [-6.43, -9.17, 14.65], [-8.84, -5.98, 15.82], [-8.63, -8.86, 15.87], [-0.28, -0.03, 16.37], [-8.89, -4.51, 17.87], [-6.81, -4.95, 16.85], [-7.46, -7.32, 17.52], [-6.68, -9.99, 17.61], [-7.78, -2.59, 16.8], [-4.29, -0.5, 6.85], [-4.29, -3.42, 6.93], [-4.29, -6.15, 6.59], [-4.28, -8.83, 6.93], [-10.71, -10.15, 7.43], [-2.15, -1.97, 7.15], [-2.14, -4.7, 7.45], [-10.71, -7.59, 7.48], [-4.28, -4.7, 9.02], [-4.28, -7.47, 9.1], [-4.28, -10.24, 9.13], [-4.28, -2.03, 9.08], [-2.14, -3.31, 9.69], [-10.7, -6.08, 9.77], [-10.71, -8.78, 9.81], [-2.14, -0.8, 9.81], [-4.28, -8.73, 11.34], [-4.28, -0.7, 11.38], [-4.28, -3.42, 11.38], [-4.28, -6.17, 11.4], [-10.72, -7.47, 12.05], [-10.71, -10.31, 12.06], [-2.14, -2.0, 12.16], [-2.12, -4.79, 12.11], [-4.25, -1.96, 13.78], [-4.26, -4.76, 13.58], [-4.42, -7.51, 13.79], [-4.28, -10.33, 13.77], [-2.13, -0.73, 14.55], [-1.98, -3.41, 14.56], [-10.76, -6.07, 14.18], [-10.7, -8.87, 14.17], [-4.59, -5.02, 15.94], [-5.21, -8.11, 16.48], [-4.36, -0.49, 16.21], [-3.49, -2.84, 16.58], [-2.33, -4.96, 16.6], [-11.18, -7.46, 16.32], [-10.76, -10.0, 16.31], [-1.37, -1.98, 17.75], [-4.42, -3.01, 31.81], [-3.43, -1.06, 31.52], [-6.71, -3.84, 31.31], [-6.54, -2.2, 31.09], [-2.48, -2.28, 30.81], [-1.25, -0.28, 30.65], [-4.4, -1.43, 29.52], [-6.15, -3.63, 29.16], [-1.75, -2.02, 28.33], [-8.05, -2.76, 28.07], [-4.0, -2.85, 27.79], [-3.75, -1.18, 27.31], [-7.27, -4.04, 27.12], [-6.04, -2.03, 26.86], [-1.64, -0.42, 25.97], [-3.47, -2.66, 25.55], [-6.57, -3.78, 24.67], [-5.35, -1.78, 24.41], [-1.34, -1.88, 24.19], [-8.58, -2.95, 23.71], [-4.57, -3.05, 23.47], [-3.36, -1.04, 23.22], [-6.45, -2.18, 22.33], [-0.76, -1.65, 21.93], [-3.9, -2.8, 21.05], [-2.68, -0.79, 20.81], [-6.14, -3.63, 20.54], [-5.9, -1.97, 20.04], [-1.92, -2.09, 19.94], [-8.16, -2.81, 19.6], [-3.76, -1.22, 18.8], [-5.49, -3.38, 18.27], [-3.35, -5.75, 31.81], [-2.36, -3.81, 31.52], [-5.63, -6.58, 31.31], [-5.46, -4.95, 31.09], [-9.98, -5.02, 30.81], [-8.74, -3.02, 30.65], [-3.33, -4.17, 29.52], [-5.08, -6.37, 29.16], [-9.24, -4.76, 28.33], [-6.98, -5.5, 28.07], [-2.93, -5.59, 27.79], [-2.68, -3.93, 27.31], [-6.2, -6.78, 27.12], [-4.97, -4.77, 26.86], [-9.14, -3.16, 25.97], [-2.4, -5.4, 25.55], [-5.5, -6.52, 24.67], [-4.28, -4.52, 24.41], [-8.84, -4.62, 24.19], [-7.51, -5.7, 23.71], [-3.5, -5.8, 23.47], [-2.29, -3.79, 23.23], [-5.38, -4.92, 22.34], [-8.26, -4.4, 21.94], [-2.83, -5.56, 21.05], [-1.6, -3.53, 20.86], [-5.09, -6.38, 20.56], [-4.83, -4.71, 20.04], [-9.42, -4.81, 19.97], [-7.1, -5.52, 19.65], [-2.74, -3.94, 18.84], [-4.5, -6.17, 18.3], [-10.85, -8.49, 31.81], [-9.85, -6.55, 31.52], [-4.56, -9.33, 31.31], [-4.39, -7.69, 31.09], [-8.91, -7.77, 30.81], [-7.67, -5.76, 30.65], [-10.83, -6.91, 29.52], [-4.01, -9.12, 29.16], [-8.17, -7.51, 28.33], [-5.91, -8.25, 28.07], [-10.42, -8.33, 27.79], [-10.17, -6.67, 27.31], [-5.13, -9.53, 27.12], [-3.9, -7.51, 26.86], [-8.07, -5.9, 25.97], [-9.89, -8.14, 25.55], [-4.43, -9.27, 24.67], [-3.21, -7.26, 24.41], [-7.76, -7.36, 24.19], [-6.44, -8.44, 23.7], [-11.0, -8.54, 23.47], [-9.79, -6.53, 23.23], [-4.32, -7.67, 22.34], [-7.2, -7.15, 21.92], [-10.33, -8.3, 21.01], [-9.1, -6.28, 20.82], [-4.03, -9.15, 20.57], [-3.78, -7.46, 20.05], [-8.36, -7.57, 19.92], [-6.01, -8.31, 19.65], [-10.17, -6.62, 18.77], [-3.51, -8.97, 18.37], [-5.49, -0.27, 31.81], [-8.78, -9.29, 31.52], [-7.78, -1.1, 31.31], [-11.89, -10.43, 31.09], [-7.84, -10.51, 30.81], [-6.6, -8.51, 30.65], [-9.76, -9.65, 29.52], [-7.22, -0.89, 29.16], [-7.1, -10.25, 28.33], [-0.56, -0.02, 28.07], [-5.07, -0.11, 27.79], [-9.1, -9.41, 27.31], [-8.34, -1.3, 27.12], [-11.39, -10.26, 26.86], [-7.0, -8.64, 25.97], [-8.82, -10.88, 25.55], [-7.64, -1.04, 24.67], [-10.7, -10.0, 24.41], [-6.69, -10.1, 24.19], [-1.09, -0.21, 23.7], [-5.64, -0.31, 23.47], [-8.72, -9.27, 23.22], [-11.8, -10.41, 22.34], [-6.13, -9.89, 21.92], [-4.97, -0.06, 21.01], [-8.04, -9.03, 20.76], [-7.23, -0.91, 20.54], [-11.28, -10.23, 20.05], [-7.27, -10.3, 19.87], [-0.71, -0.09, 19.56], [-9.14, -9.45, 18.65], [-6.62, -0.69, 18.29]], "relaxed_positions_A": [[-8.57, -0.5, 6.85], [-8.57, -3.42, 6.93], [-8.57, -6.15, 6.59], [-8.57, -8.83, 6.93], [-6.43, -10.15, 7.43], [-6.43, -1.97, 7.15], [-6.43, -4.7, 7.45], [-6.43, -7.59, 7.48], [-8.57, -4.7, 9.02], [-8.57, -7.47, 9.1], [-8.57, -10.24, 9.13], [-8.57, -2.03, 9.08], [-6.42, -3.31, 9.69], [-6.42, -6.08, 9.77], [-6.43, -8.78, 9.81], [-6.42, -0.8, 9.81], [-8.56, -8.73, 11.34], [-8.56, -0.7, 11.38], [-8.56, -3.42, 11.38], [-8.56, -6.17, 11.4], [-6.41, -7.46, 12.02], [-6.44, -10.25, 12.15], [-6.41, -2.03, 12.2], [-6.43, -4.88, 12.28], [-8.53, -1.93, 13.73], [-8.5, -4.79, 13.69], [-8.45, -7.52, 13.69], [-8.6, -10.35, 13.79], [-6.48, -0.67, 14.45], [-6.39, -3.37, 14.73], [-6.44, -6.13, 14.64], [-6.44, -9.2, 14.68], [-8.82, -5.99, 15.84], [-8.63, -8.88, 15.93], [-0.29, -0.07, 16.4], [-8.87, -4.57, 17.9], [-6.78, -4.96, 16.89], [-7.48, -7.32, 17.59], [-6.68, -10.02, 17.68], [-7.78, -2.62, 16.84], [-4.29, -0.5, 6.85], [-4.29, -3.42, 6.93], [-4.29, -6.15, 6.59], [-4.28, -8.83, 6.93], [-10.71, -10.15, 7.43], [-2.15, -1.97, 7.15], [-2.14, -4.7, 7.45], [-10.71, -7.59, 7.48], [-4.28, -4.7, 9.02], [-4.28, -7.47, 9.1], [-4.28, -10.24, 9.13], [-4.28, -2.03, 9.08], [-2.14, -3.31, 9.69], [-10.7, -6.08, 9.77], [-10.71, -8.78, 9.81], [-2.14, -0.8, 9.81], [-4.28, -8.73, 11.34], [-4.28, -0.7, 11.38], [-4.28, -3.42, 11.38], [-4.28, -6.17, 11.4], [-10.71, -7.46, 12.05], [-10.72, -10.29, 12.06], [-2.14, -1.99, 12.14], [-2.13, -4.79, 12.11], [-4.26, -1.96, 13.79], [-4.28, -4.79, 13.58], [-4.44, -7.55, 13.81], [-4.29, -10.36, 13.76], [-2.14, -0.72, 14.51], [-1.99, -3.39, 14.56], [-10.75, -6.08, 14.19], [-10.68, -8.86, 14.21], [-4.59, -5.02, 15.96], [-5.25, -8.13, 16.53], [-4.39, -0.52, 16.24], [-3.5, -2.86, 16.61], [-2.31, -4.96, 16.61], [-11.24, -7.45, 16.34], [-10.78, -10.01, 16.34], [-1.38, -2.01, 17.78], [-4.41, -3.01, 31.86], [-3.42, -1.06, 31.57], [-6.69, -3.84, 31.36], [-6.52, -2.2, 31.14], [-2.47, -2.28, 30.86], [-1.24, -0.28, 30.7], [-4.39, -1.43, 29.57], [-6.14, -3.63, 29.21], [-1.74, -2.02, 28.38], [-8.04, -2.76, 28.12], [-3.98, -2.85, 27.84], [-3.74, -1.18, 27.36], [-7.26, -4.04, 27.18], [-6.03, -2.03, 26.91], [-1.63, -0.42, 26.02], [-3.46, -2.65, 25.6], [-6.56, -3.78, 24.72], [-5.34, -1.78, 24.46], [-1.33, -1.88, 24.24], [-8.57, -2.95, 23.75], [-4.56, -3.06, 23.52], [-3.35, -1.04, 23.27], [-6.45, -2.18, 22.38], [-0.77, -1.66, 21.98], [-3.9, -2.81, 21.08], [-2.68, -0.8, 20.84], [-6.14, -3.64, 20.59], [-5.92, -1.98, 20.09], [-1.92, -2.1, 19.96], [-8.16, -2.83, 19.65], [-3.75, -1.23, 18.83], [-5.5, -3.38, 18.32], [-3.34, -5.75, 31.86], [-2.35, -3.81, 31.57], [-5.62, -6.58, 31.36], [-5.45, -4.95, 31.14], [-9.97, -5.02, 30.86], [-8.73, -3.02, 30.7], [-3.32, -4.17, 29.57], [-5.07, -6.37, 29.21], [-9.23, -4.76, 28.38], [-6.97, -5.5, 28.12], [-2.91, -5.59, 27.84], [-2.66, -3.93, 27.36], [-6.19, -6.78, 27.18], [-4.96, -4.77, 26.91], [-9.13, -3.16, 26.02], [-2.39, -5.4, 25.6], [-5.48, -6.52, 24.72], [-4.27, -4.52, 24.46], [-8.82, -4.62, 24.24], [-7.5, -5.69, 23.75], [-3.49, -5.8, 23.52], [-2.28, -3.79, 23.28], [-5.38, -4.93, 22.39], [-8.26, -4.41, 21.99], [-2.83, -5.57, 21.08], [-1.61, -3.54, 20.89], [-5.08, -6.38, 20.61], [-4.84, -4.72, 20.09], [-9.41, -4.82, 19.98], [-7.09, -5.53, 19.7], [-2.73, -3.96, 18.87], [-4.52, -6.18, 18.34], [-10.84, -8.49, 31.86], [-9.84, -6.55, 31.57], [-4.55, -9.33, 31.36], [-4.38, -7.69, 31.14], [-8.89, -7.77, 30.86], [-7.66, -5.76, 30.7], [-10.81, -6.91, 29.57], [-4.0, -9.12, 29.21], [-8.16, -7.51, 28.38], [-5.9, -8.25, 28.12], [-10.41, -8.33, 27.84], [-10.16, -6.67, 27.36], [-5.12, -9.53, 27.18], [-3.89, -7.51, 26.91], [-8.06, -5.9, 26.02], [-9.88, -8.14, 25.6], [-4.41, -9.27, 24.72], [-3.2, -7.26, 24.46], [-7.75, -7.36, 24.24], [-6.43, -8.44, 23.75], [-10.99, -8.54, 23.52], [-9.77, -6.53, 23.27], [-4.31, -7.68, 22.39], [-7.2, -7.16, 21.97], [-10.33, -8.31, 21.05], [-9.11, -6.29, 20.87], [-4.03, -9.15, 20.63], [-3.79, -7.48, 20.1], [-8.37, -7.58, 19.96], [-6.0, -8.31, 19.71], [-10.17, -6.64, 18.81], [-3.52, -8.99, 18.41], [-5.48, -0.27, 31.86], [-8.77, -9.29, 31.57], [-7.76, -1.1, 31.36], [-11.88, -10.43, 31.14], [-7.82, -10.51, 30.86], [-6.59, -8.51, 30.7], [-9.74, -9.65, 29.57], [-7.21, -0.89, 29.21], [-7.09, -10.25, 28.38], [-0.54, -0.02, 28.12], [-5.06, -0.11, 27.84], [-9.09, -9.41, 27.36], [-8.33, -1.3, 27.18], [-11.38, -10.26, 26.91], [-6.99, -8.64, 26.02], [-8.81, -10.88, 25.6], [-7.63, -1.04, 24.72], [-10.69, -10.0, 24.46], [-6.68, -10.1, 24.24], [-1.07, -0.21, 23.75], [-5.63, -0.31, 23.52], [-8.71, -9.28, 23.26], [-11.8, -10.42, 22.39], [-6.13, -9.9, 21.97], [-4.97, -0.07, 21.05], [-8.05, -9.04, 20.81], [-7.24, -0.92, 20.6], [-11.29, -10.23, 20.11], [-7.28, -10.31, 19.89], [-0.7, -0.1, 19.62], [-9.15, -9.46, 18.68], [-6.66, -0.69, 18.35]], "largest_force_eV_per_A": 0.019}, "notes_on_the_results": {"warnings": ["The joined cell has rearranged, moving an atom of Cu in Cu₃Sn by 2.1 Å, and another search could end elsewhere."]}, "run_times": ["structure search with the learned potential PET-MAD and D3 (208 atoms): 639 s on 16 vCPUs (Intel Xeon).", "r²SCAN+rVV10 relaxation of a slab in our DFT code, 7 runs (80 to 208 atoms): 108 to 1,234 s each on 16 vCPUs (AMD EPYC, Intel Xeon).", "r²SCAN+rVV10 single point of a slab in our DFT code, 3 runs (208 atoms): 340 to 352 s each on 60 vCPUs (AMD EPYC).", "r²SCAN+rVV10 single point of a slab in our DFT code, 4 runs (80 to 128 atoms): 92 to 323 s each on 16 vCPUs (AMD EPYC, Intel Xeon)."]}